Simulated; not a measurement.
{"formula": "RbK2ZnH5", "space_group": "I4/mcm", "property": "band gap", "method": {"name": "HSE06, without phonons or spin–orbit coupling, but for the values that name the coupling", "program": "dft", "known_error": "In our tests on crystals other than halides to which it gave 4 to 6 eV, HSE06 missed 14 measured band gaps by 0.4 eV on average, nearly always too narrow, and 28 edges of absorption by as much, either way."}, "notes": ["HSE06's band edges were sought on its k-mesh, at points where the ground state's bands lie at or near their edges, and where its own levels pointed to a narrower gap. So a place that symmetry doesn't fix is usually taken from those bands, and is only rough.", "Coordinates of k are in the reciprocal axes of the conventional cell."], "structure": {"cell": {"a": 7.545, "c": 11.351}, "sites": [["Rb", "4a", 0, 0, 0.25], ["K", "8h", 0.1785, 0.6785, 0], ["Zn", "4b", 0, 0.5, 0.25], ["H", "4c", 0, 0, 0], ["H", "16l", 0.1232, 0.6232, 0.3375]], "relaxed_in": "r²SCAN", "starting_structure": "a calculated one from the Alexandria database"}, "values": {"band_gap_eV": 4.5, "gap_type": "indirect", "valence_top_at": "Γ", "conduction_bottom_at": "near k = (0.27, 0, 0)", "least_direct_gap_eV": 4.55, "least_direct_gap_at": "near k = (0.2, 0, 0)", "band_gap_with_spin_orbit_eV": 4.5}, "ground_state": {"method": "r²SCAN", "program": "dft", "energy_above_hull_meV_per_atom": 0, "band_gap_eV": 3.88, "magnetic_order": "none"}, "notes_on_the_results": {"notes": ["At their nearest, the two edges' k-points lie 0.22 Å⁻¹ apart.", "Spin–orbit coupling doesn't change the gap in r²SCAN on this structure, and so is taken not to change HSE06's."]}, "run_times": {"this_property": ["HSE06 single point with band energies (18 atoms, 16 k-points, bands at 4 k-points): 14 s on 16 vCPUs (Intel Xeon).", "r²SCAN+SOC single point with band energies (18 atoms, 3×3×3 k-mesh, with a search for the band edges over many further k-points): 8 s on 16 vCPUs (Intel Xeon).", "Together these used 5.9 vCPU-minutes.", "Of these, the runs added for a study of the band edges with spin–orbit coupling (methods run: r²SCAN+SOC) used 2.1 vCPU-minutes.", "A calculation may also rest on runs that weren't added for it."]}}